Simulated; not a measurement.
{"material": "amorphous SiO₂/largely crystalline HfO₂ with an oxide layer of 50% Ta and 50% Zr, at 10.9×10¹⁴ cations/cm²", "family": "thinner and thicker dipole layers between amorphous silica and largely crystalline hafnia", "design": {"dopant": "Ta", "codopant": "Zr", "share": 50, "cations": 12}, "added_cations_1e14_per_cm2": {"Ta": 5.44, "Zr": 5.44}, "method": "Learned potentials made this structure. NEP89 quenched the two films, and PET-MAD relaxed them, and then, with every mass set to 25 u, melted the middle of the stack at 5000 K, held it at 3200 K for 4.5 ps, cooled it to 1400 K in 9 ps and then to 100 K, and relaxed it. r²SCAN at 500 eV (PAW, Γ point, dipole correction) then relaxed it for up to 12 steps, towards 0.12 eV/Å. Atoms tagged 0 stayed where the potentials put them, and those tagged 2 moved as one body. The undoped stacks' and crystalline oxides' values were calculated beforehand in the DFT code, with the same PAW files. A threshold shift is the vacuum step of a blank, which is the same stack with a layer of HfO₂, less this stack's. The blank's layer has as many cations as this one. What HSE06 adds to the blank is taken from a blank with eight. No cell was tested for whether bonds still join the silica to the hafnia.", "check_against_measurements": "At this dose the method failed its check. With La, Al and Y, mean shifts from the blank were 0.37 V off, where predicting no shift gives 0.29, though the three came out in the measured order. From the stack with no layer, which wasn't the check's zero, they were 0.20 V off. The measured values were interpolated or scaled from other doses, and the other elements and quantities are unchecked at this one. Measured with Ta alone, in other stacks: about +0.1 V from a cap of unknown dose (Sato et al., VLSI Symposium 2008). No measured shift was compared for Zr.", "limits": "There is no silicon channel, gate metal or fixed charge, and the layer was put at the interface by hand. The potentials have no explicit long-range electrostatics. PET-MAD's energies favour large dipoles more than r²SCAN's do, so it probably exaggerates differences between layers. The slab's free faces can set its gap. The melt's height is fixed by an assumed volume for each oxide, which the added thickness mostly repeats.", "note": "This is one small glass. Its step scatters from glass to glass by 0.6 to 1.2 V, depending on the layer, so only the mean of many is a prediction. A state's shares are as the DFT code divides it among the atoms, and another division would give other shares.", "zero_of_the_shifts": "The blank only adds HfO₂ to HfO₂, which should shift nothing, yet its vacuum step lies 0.41 ± 0.05 V from that of the stack with no layer, for an unknown cause. So the zero of these shifts is unsure by about that much, and those from the blank were mostly more negative than the measured ones. This layer's mean shift is negative from the blank and positive from the stack with no layer, so the calculation doesn't show which way it moves a threshold.", "threshold_shift_of_all_cells_V": {"mean": -0.177, "standard_error": 0.065, "cells": 128, "mean_from_the_stack_with_no_layer": 0.232}, "r2SCAN": {"vacuum_step_hafnia_less_silica_eV": -1.107, "slab_gap_eV": 3.261, "highest_filled_state_shares": {"O": 0.93, "Si": 0.07, "Hf": 0.0, "Zr": 0.0, "Ta": 0.0}, "lowest_empty_state_shares": {"O": 0.34, "Si": 0.01, "Hf": 0.03, "Zr": 0.19, "Ta": 0.43}, "threshold_shift_V": -0.331, "largest_force_left_eV_per_angstrom": 0.135, "dopants": {"Ta": {"effective_coordination_number": 5.35, "oxygen_bond_angstrom": 1.961, "share_of_its_oxygens_on_Si": 0.23, "share_of_its_oxygens_on_Hf": 0.42}, "Zr": {"effective_coordination_number": 6.09, "oxygen_bond_angstrom": 2.132, "share_of_its_oxygens_on_Si": 0.22, "share_of_its_oxygens_on_Hf": 0.33}}, "Si_O_Si_bridges": 41, "oxygens_on_one_Si": 13, "O_O_bonds": 0}, "structure_from_the_learned_potentials": {"cell_angstrom": [10.5, 10.5, 31.0], "elements": "O Si Si O O Si Si O O Si O O O O O O Si Si O O O O O Si O O O O O Si O O Si Si Si O O O O O Si O Si O O Si O Si O O O O O O Si Si Si O Si O Si O O O O O Si Si Si O O O O O Hf O O O O O Hf O Hf O Hf O O O O Hf O O O O O Hf O Hf Hf O Hf O O Hf Hf O O O O Hf O O Hf O O Hf Hf O Hf Hf O Hf Hf O O O Hf O O O O Hf O Hf O O Hf Hf O O O O O O Zr Ta Zr Ta O Ta O O Zr O Zr O O O O O O O O O Ta O O Ta O O O O O Ta O O O Zr O O O Zr O", "tags": "100010010110110111110011000011111010011100101100100110011100101100100111222212212121221211222221122221211212112212211212111111212112211222111111111111111111111111111111111111111111111", "positions_angstrom": [[1.36, 1.182, 13.196], [0.858, 0.258, 6.618], [0.683, 7.931, 6.271], [0.767, 7.976, 7.901], [7.823, 3.747, 13.093], [5.648, 7.048, 6.525], [1.409, 3.101, 6.684], [4.443, 5.394, 12.029], [6.904, 7.275, 5.473], [5.25, 9.341, 13.231], [9.985, 9.745, 12.734], [8.52, 2.298, 8.146], [6.079, 2.468, 14.693], [5.697, 10.371, 12.02], [2.857, 6.079, 7.99], [3.822, 9.865, 13.804], [5.009, 5.609, 16.578], [7.597, 2.761, 14.338], [8.903, 7.831, 11.17], [2.235, 5.712, 10.602], [10.346, 3.455, 6.425], [1.143, 9.414, 5.737], [3.03, 2.139, 15.277], [9.353, 9.364, 11.313], [4.306, 6.373, 5.869], [8.108, 4.556, 6.924], [7.948, 8.412, 7.558], [8.141, 2.042, 5.673], [8.135, 10.379, 11.157], [7.633, 2.597, 9.494], [9.144, 5.314, 11.524], [2.136, 8.296, 9.74], [5.174, 6.711, 11.415], [8.178, 8.204, 5.937], [6.613, 0.059, 10.705], [1.36, 10.481, 8.141], [1.685, 6.778, 5.743], [3.895, 2.904, 9.846], [6.307, 9.43, 9.558], [2.307, 6.042, 13.337], [8.206, 0.493, 6.226], [6.148, 6.028, 7.673], [8.992, 3.781, 11.968], [6.993, 0.261, 7.321], [2.444, 3.655, 12.472], [2.836, 5.19, 12.047], [1.627, 2.932, 8.271], [8.802, 3.104, 6.75], [10.328, 9.643, 10.052], [5.395, 8.51, 7.254], [6.852, 3.969, 9.176], [8.672, 2.833, 10.711], [4.396, 7.05, 10.019], [9.749, 0.4, 6.741], [2.838, 5.842, 6.396], [2.417, 2.659, 9.617], [8.273, 6.422, 10.739], [6.721, 6.381, 11.152], [6.639, 9.308, 7.99], [1.596, 1.596, 6.05], [1.278, 2.528, 12.289], [2.412, 4.269, 6.111], [5.075, 7.898, 12.512], [6.561, 1.489, 9.962], [9.667, 7.594, 5.747], [8.064, 9.692, 5.232], [2.861, 6.818, 9.509], [0.899, 9.18, 8.992], [7.376, 5.182, 8.242], [8.374, 6.098, 9.147], [10.366, 3.245, 12.63], [1.345, 2.138, 10.699], [4.553, 6.54, 23.957], [4.223, 8.289, 25.768], [3.074, 10.04, 25.342], [7.032, 4.79, 25.722], [5.461, 3.083, 20.196], [9.476, 8.293, 25.765], [7.074, 10.043, 23.762], [0.652, 6.502, 20.027], [0.41, 1.29, 24.235], [8.35, 1.397, 21.78], [5.667, 4.789, 24.243], [8.441, 8.192, 21.892], [3.077, 3.039, 25.339], [1.779, 4.795, 25.718], [0.456, 8.592, 18.014], [7.08, 6.534, 23.76], [10.004, 3.32, 17.694], [7.178, 10.012, 21.617], [4.55, 3.04, 23.949], [4.549, 10.043, 23.957], [9.801, 6.543, 23.952], [1.778, 1.29, 25.708], [9.475, 4.795, 25.768], [2.066, 9.985, 21.724], [3.196, 8.295, 21.439], [8.33, 6.54, 25.345], [5.665, 1.292, 24.247], [9.473, 1.286, 25.763], [8.328, 3.041, 25.35], [3.634, 2.655, 17.692], [1.825, 3.044, 23.756], [1.742, 3.106, 21.648], [3.833, 4.319, 19.406], [7.08, 3.04, 23.764], [3.13, 4.66, 21.399], [9.801, 3.044, 23.96], [0.608, 1.244, 22.026], [9.813, 1.254, 20.402], [9.795, 10.04, 23.947], [7.034, 8.29, 25.714], [9.63, 4.849, 19.518], [1.825, 10.037, 23.755], [1.829, 6.54, 23.755], [7.059, 3.122, 21.535], [7.146, 6.548, 21.62], [4.219, 1.294, 25.768], [4.523, 8.356, 19.814], [3.077, 6.539, 25.343], [3.313, 6.405, 19.71], [4.45, 1.333, 20.592], [2.063, 6.411, 21.586], [2.861, 2.609, 20.028], [0.747, 4.884, 22.181], [0.725, 1.216, 18.534], [0.416, 4.794, 24.241], [5.251, 5.289, 18.164], [1.782, 8.292, 25.712], [0.134, 3.217, 20.329], [0.666, 8.23, 22.084], [8.328, 10.039, 25.344], [7.031, 1.294, 25.723], [9.806, 8.28, 20.467], [5.935, 8.281, 22.099], [4.221, 4.786, 25.762], [0.414, 8.294, 24.237], [5.663, 8.291, 24.243], [8.321, 4.744, 21.086], [5.888, 1.303, 22.097], [6.046, 4.848, 22.164], [0.654, 9.913, 20.219], [8.225, 7.985, 17.249], [3.118, 10.386, 19.826], [10.077, 8.023, 16.162], [1.754, 10.013, 18.453], [6.805, 9.596, 16.414], [4.776, 2.271, 16.172], [2.37, 0.284, 16.874], [9.898, 0.244, 14.394], [5.854, 8.376, 17.906], [0.908, 4.194, 15.674], [1.536, 2.472, 17.08], [3.738, 6.619, 16.45], [2.499, 5.512, 15.199], [2.224, 4.666, 18.047], [0.816, 9.397, 15.016], [6.039, 6.922, 19.923], [6.209, 2.945, 17.368], [9.362, 6.316, 15.236], [10.334, 5.96, 17.727], [8.202, 2.518, 19.526], [7.881, 0.804, 17.18], [5.64, 10.093, 20.2], [7.981, 2.582, 17.645], [3.006, 8.467, 18.363], [1.385, 6.935, 16.052], [7.023, 6.76, 18.151], [8.823, 9.564, 15.407], [5.235, 0.481, 16.461], [4.393, 4.418, 15.635], [6.242, 9.254, 14.523], [8.121, 4.898, 17.958], [9.7, 4.838, 16.296], [8.436, 1.405, 14.034], [8.359, 3.441, 15.678], [3.178, 1.174, 22.091], [2.388, 0.256, 14.753], [6.461, 6.251, 16.286], [0.348, 1.406, 15.599], [8.65, 9.978, 20.103], [1.888, 6.687, 18.137], [8.517, 6.822, 19.655]]}, "structure_after_r2SCAN": {"cell_angstrom": [10.5, 10.5, 31.0], "elements": "O Si Si O O Si Si O O Si O O O O O O Si Si O O O O O Si O O O O O Si O O Si Si Si O O O O O Si O Si O O Si O Si O O O O O O Si Si Si O Si O Si O O O O O Si Si Si O O O O O Hf O O O O O Hf O Hf O Hf O O O O Hf O O O O O Hf O Hf Hf O Hf O O Hf Hf O O O O Hf O O Hf O O Hf Hf O Hf Hf O Hf Hf O O O Hf O O O O Hf O Hf O O Hf Hf O O O O O O Zr Ta Zr Ta O Ta O O Zr O Zr O O O O O O O O O Ta O O Ta O O O O O Ta O O O Zr O O O Zr O", "tags": "100010010110110111110011000011111010011100101100100110011100101100100111222212212121221211222221122221211212112212211212111111212112211222111111111111111111111111111111111111111111111", "positions_angstrom": [[1.45, 1.152, 13.083], [0.858, 0.258, 6.618], [0.683, 7.931, 6.271], [0.767, 7.976, 7.901], [8.016, 3.812, 13.022], [5.648, 7.048, 6.525], [1.409, 3.101, 6.684], [4.511, 5.275, 11.819], [6.904, 7.275, 5.473], [5.288, 9.248, 13.164], [10.098, 9.745, 12.63], [8.52, 2.298, 8.146], [6.197, 2.495, 14.511], [5.669, 10.315, 11.981], [2.857, 6.079, 7.99], [3.87, 9.741, 13.771], [5.126, 5.612, 16.435], [7.728, 2.762, 14.196], [8.901, 7.847, 11.143], [2.255, 5.732, 10.524], [10.346, 3.455, 6.425], [1.143, 9.414, 5.737], [3.161, 2.163, 15.102], [9.346, 9.38, 11.268], [4.306, 6.373, 5.869], [8.108, 4.556, 6.924], [7.948, 8.412, 7.558], [8.141, 2.042, 5.673], [8.116, 10.385, 11.198], [7.644, 2.599, 9.49], [9.266, 5.345, 11.42], [2.132, 8.322, 9.74], [5.214, 6.658, 11.322], [8.178, 8.204, 5.937], [6.601, 0.059, 10.694], [1.36, 10.481, 8.141], [1.685, 6.778, 5.743], [3.696, 1.322, 9.242], [6.353, 9.418, 9.558], [2.361, 5.689, 13.202], [8.206, 0.493, 6.226], [6.148, 6.028, 7.673], [9.146, 3.81, 11.858], [6.993, 0.261, 7.321], [2.609, 3.414, 11.933], [2.91, 5.013, 11.834], [1.627, 2.932, 8.271], [8.802, 3.104, 6.75], [10.247, 9.654, 9.946], [5.395, 8.51, 7.254], [6.852, 3.969, 9.176], [8.727, 2.843, 10.654], [4.416, 7.086, 9.965], [9.749, 0.4, 6.741], [2.838, 5.842, 6.396], [2.256, 1.796, 9.252], [8.324, 6.428, 10.684], [6.768, 6.34, 11.075], [6.639, 9.308, 7.99], [1.596, 1.596, 6.05], [1.363, 2.368, 12.007], [2.412, 4.269, 6.111], [5.107, 7.787, 12.477], [6.577, 1.511, 9.995], [9.667, 7.594, 5.747], [8.064, 9.692, 5.232], [2.873, 6.848, 9.479], [0.899, 9.18, 8.992], [7.376, 5.182, 8.242], [8.408, 6.102, 9.094], [10.558, 3.252, 12.405], [1.249, 1.722, 10.516], [4.708, 6.534, 23.752], [4.378, 8.284, 25.563], [3.229, 10.034, 25.138], [7.186, 4.784, 25.517], [5.578, 3.081, 20.01], [9.631, 8.287, 25.561], [7.229, 10.037, 23.558], [0.8, 6.498, 19.827], [0.565, 1.284, 24.031], [8.505, 1.386, 21.612], [5.822, 4.783, 24.039], [8.587, 8.185, 21.715], [3.232, 3.034, 25.135], [1.934, 4.789, 25.514], [0.613, 8.577, 17.802], [7.235, 6.528, 23.556], [10.108, 3.352, 17.587], [7.317, 10.011, 21.419], [4.705, 3.034, 23.744], [4.704, 10.037, 23.753], [9.956, 6.538, 23.748], [1.933, 1.284, 25.504], [9.63, 4.789, 25.564], [2.209, 9.988, 21.527], [3.33, 8.29, 21.239], [8.485, 6.534, 25.141], [5.82, 1.286, 24.042], [9.628, 1.28, 25.559], [8.483, 3.035, 25.146], [3.788, 2.69, 17.525], [1.98, 3.038, 23.551], [1.87, 3.108, 21.454], [3.969, 4.3, 19.225], [7.235, 3.035, 23.559], [3.269, 4.65, 21.209], [9.956, 3.038, 23.755], [0.766, 1.229, 21.819], [9.944, 1.25, 20.224], [9.949, 10.034, 23.742], [7.189, 8.284, 25.509], [9.812, 4.869, 19.329], [1.98, 10.031, 23.55], [1.984, 6.534, 23.551], [7.201, 3.111, 21.324], [7.31, 6.527, 21.427], [4.374, 1.289, 25.563], [4.696, 8.329, 19.649], [3.232, 6.533, 25.139], [3.469, 6.383, 19.502], [4.582, 1.329, 20.407], [2.215, 6.409, 21.383], [2.969, 2.598, 19.833], [0.888, 4.893, 21.971], [0.805, 1.201, 18.366], [0.57, 4.788, 24.036], [5.426, 5.26, 18.0], [1.936, 8.286, 25.508], [0.248, 3.209, 20.162], [0.815, 8.222, 21.886], [8.483, 10.034, 25.14], [7.186, 1.288, 25.518], [9.943, 8.269, 20.291], [6.07, 8.269, 21.877], [4.376, 4.78, 25.558], [0.569, 8.288, 24.033], [5.818, 8.285, 24.039], [8.467, 4.735, 20.864], [6.044, 1.302, 21.888], [6.207, 4.842, 21.958], [0.783, 9.892, 20.026], [8.354, 7.973, 17.085], [3.227, 10.418, 19.645], [10.198, 7.989, 15.984], [1.877, 10.002, 18.283], [6.93, 9.568, 16.266], [4.906, 2.273, 15.995], [2.518, 0.347, 16.749], [10.003, 0.254, 14.284], [5.98, 8.378, 17.761], [0.979, 4.142, 15.546], [1.642, 2.498, 16.993], [3.794, 6.547, 16.406], [2.591, 5.383, 15.092], [2.292, 4.631, 17.895], [0.928, 9.402, 14.908], [6.192, 6.889, 19.74], [6.349, 2.926, 17.201], [9.46, 6.294, 15.036], [10.462, 6.005, 17.51], [8.289, 2.485, 19.372], [8.017, 0.776, 17.029], [5.768, 10.092, 20.011], [8.112, 2.549, 17.492], [3.138, 8.473, 18.217], [1.509, 6.895, 15.817], [7.161, 6.737, 17.98], [8.927, 9.545, 15.26], [5.379, 0.491, 16.277], [4.534, 4.434, 15.47], [6.335, 9.174, 14.406], [8.255, 4.933, 17.752], [9.774, 4.849, 16.137], [8.547, 1.402, 13.868], [8.479, 3.391, 15.552], [3.339, 1.166, 21.917], [2.486, 0.265, 14.641], [6.541, 6.308, 16.11], [0.452, 1.41, 15.485], [8.782, 9.966, 19.924], [2.049, 6.701, 17.918], [8.667, 6.815, 19.474]]}, "run_times": ["melt and quench of 2 cells with the learned potential PET-MAD, 64 runs (183 atoms): 2,191 to 5,471 s each on 4 vCPUs (AMD EPYC, Intel Xeon).", "r²SCAN relaxation, 128 runs (183 atoms): 156 to 1,100 s each on 16 vCPUs (AMD EPYC, Intel Xeon).", "HSE06 single point, 4 runs (183 atoms): 549 to 808 s each on 16 vCPUs (AMD EPYC)."]}